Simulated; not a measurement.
{"formula": "La2Cu2O2TeS", "space_group": "P4mm", "property": "point defect", "of": {"defect": "La vacancy", "site": ["La", "1a", 0, 0, 0]}, "method": {"name": "DD-RSH-CAM supercell at one k-point, with the atoms held where r²SCAN left them after a search in PBEsol, and corrected for its size", "program": "VASP 6.6.1, with our DFT code for the band gap and the permittivities, and pydefect 0.10.1 for the correction"}, "notes": ["At a charge of −1 or above, the vacancy's holes can bond the anions around it in many ways. So further starting structures brought those anions together, or moved one towards the empty site. The most promising new structures, if any, were also relaxed in r²SCAN, and count where it finds them clearly lower. A still lower one isn't ruled out. Much of the conduction-band bottom lies on La, whose 4f levels r²SCAN misplaces, so the defect's levels are less sure than usual.", "The remaining notes are on the crystal's structure and ground state.", "r²SCAN puts Cu's and Ag's filled d levels too high, so such a compound's gap is typically 0.6 to 1.1 eV too narrow, and can close.", "With spin–orbit coupling a gap in r²SCAN is usually too narrow, so it needn't be nearer the real one than the gap without."], "caution": "Some of these results are doubtful; see the notes after them.", "values": {"host_band_gap_eV": 2.59, "stable_charges": null, "transition_levels": [{"charges": "0/-1", "above_valence_band_eV": null, "below_conduction_band_eV": null}, {"charges": "-1/-2", "above_valence_band_eV": null, "below_conduction_band_eV": null}, {"charges": "-2/-3", "above_valence_band_eV": null, "below_conduction_band_eV": null}]}, "structure": {"cell": {"a": 4.075, "c": 9.011}, "sites": [["La", "1a", 0, 0, 0], ["La", "1b", 0.5, 0.5, 0.2725], ["Cu", "2c", 0.5, 0, 0.6798], ["O", "2c", 0.5, 0, 0.1371], ["Te", "1a", 0, 0, 0.488], ["S", "1b", 0.5, 0.5, 0.8194]], "relaxed_in": "r²SCAN", "starting_structure": "a calculated one from the Open Quantum Materials Database"}, "ground_state": {"method": "r²SCAN", "program": "our DFT code", "energy_above_hull_meV_per_atom": 25, "magnetic_order": "none"}, "notes_on_the_results": {"notes": ["Charges from +1 to −3 were calculated, in a supercell of 64 atoms whose images lie 11.5 Å apart. There, at one mean-value k-point, away from Γ, VASP relaxed 20 defect structures with PBEsol, and then, with r²SCAN, the best at each charge that the defect held. A relaxation stops, often at its first step in the second functional, once it is predicted to gain under 4 meV more in the first or 8 meV in the second, and that gain is counted. One that runs out of steps may have up to 50 meV left. The size correction (after Kumagai and Oba) uses a static permittivity of 17 to 23 by axis. Of two sites it is on the one that is lowest at a charge of −3, by 0.02 eV in PBEsol. Its other charges were started only there, and on another site its levels may differ.", "VASP then ran DD-RSH-CAM on two of the defect's structures and on the perfect cell, with the atoms held. Those are the states that were stable in r²SCAN or might become so, and the hybrid hasn't tested any other charge. The valence-band top is the perfect cell's highest level, moved by r²SCAN's step from its k-point to the true top, and the gap of 2.6 eV is DD-RSH-CAM's by our DFT code. These values leave out spin–orbit coupling, which narrows the ground state's gap by 0.13 eV. DD-RSH-CAM's share of exact exchange falls from 100% at short range to 14% at long range, which is the inverse of the crystal's electronic permittivity, and is half way between at 0.4 Å. In our tests DD-RSH-CAM gives Cu₂O its measured gap, but makes those of CuCl, CuBr and CuI 0.5 to 0.8 eV too wide.", "As the Fermi level rises through the gap, the defect's charge seems to go from 0 to −1, then −2, then −3. (0/−1) isn't settled: at a charge of 0, a further hole may well be held like the one before it, but this method can't show by how much. (−1/−2) isn't settled: at a charge of −1, a further hole may well be held like the one before it, but this method can't show by how much. (−2/−3) isn't settled: at a charge of −2, no state was found that holds its hole, but with a calculated band mass of 0.91 free-electron masses that would be bound too tightly for a hydrogen-like model. It isn't known whether the defect can turn positive.", "Counting from the valence-band top, the study from r²SCAN's energies, in HSE06's gap of 2.3 eV, has (0/−1) not settled; (−1/−2) not settled; (−2/−3) not settled. Not all of that study's levels are settled.", "At a charge of −3, its 4 nearest O (at first 2.38 Å away) move about 0.25 Å outwards.", "In DD-RSH-CAM some of the charge is in a band at a charge of −2, so that state is left out.", "These further numbers aren't settled. A state at a charge of −2 isn't counted, since some of the charge is in a band. If it is counted, then by DD-RSH-CAM's own states, at −2 and −3, (−2/−3) lies 0.42 eV above the valence-band top. The energy of so spread a hole depends on the cell. At its one k-point, the perfect crystal's highest filled level lies 0.09 eV below the valence-band top, and the hole gains up to 0.23 eV by exchange with itself."], "on_the_method": {"known_error": "This sort of defect wasn't checked systematically, but donors' levels deeper than 0.1 eV were 0.4 eV from measured ones on average, and anion vacancies' 0.2 eV."}}, "run_times": {"this_property": ["Our DFT code, r²SCAN DFPT permittivity and Born charges with their ground state (8 atoms, 100 k-points, 324-point k-mesh for the density and further k-points of its own for the field's response): 74 s on 4 vCPUs (AMD EPYC).", "Our DFT code, RPA@r²SCAN dielectric matrix at one q-point with its ground state (8 atoms, 4 k-points, 1,343 empty bands, 150 eV screening cutoff): 19 s on 16 vCPUs (AMD EPYC).", "Our DFT code, DD-RSH-CAM single point (8 atoms, 64 k-points): 52 s on 16 vCPUs (Intel Xeon).", "Our DFT code, DD-RSH-CAM's screened stand-in single point with band energies (8 atoms, 64 k-points, bands at 1 k-point): 54 s on 16 vCPUs (AMD EPYC).", "Our DFT code, r²SCAN single point (8 atoms, 64 k-points): 10 s on 4 vCPUs (AMD EPYC).", "Our DFT code, HSE06 single point with band energies (8 atoms, 64 k-points, bands at 1 k-point): 45 s on 16 vCPUs (AMD EPYC).", "Our DFT code, r²SCAN single point with band energies (8 atoms, 128 k-points, bands at 4 k-points): 12 s on 4 vCPUs (AMD EPYC).", "Our DFT code, r²SCAN DFPT Γ-point phonons, permittivity and Born charges with their ground state (8 atoms, 100 k-points, 324-point k-mesh for the density and further k-points of its own for the field's response): 37 s on 16 vCPUs (AMD EPYC).", "pydefect, finite-size charge corrections, 22 runs: 2 to 3 s each on 4 vCPUs, summing to 53 s.", "Its runs, timed or not, include those on the perfect crystal, and the semilocal search for the defect's structures."]}}